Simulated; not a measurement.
{"formula": "Y2Fe3Al", "space_group": "P6_3/mmc", "property": "Bader charges", "method": {"name": "r²SCAN, with Bader's analysis of the density", "program": "our DFT code", "known_error": "In our tests on over 100 crystals, our DFT code's and VASP's mean charges of an element differed by 0.01 e in the median, and by about 0.3 e at most, in perchlorates, where our DFT code's match a calculation with all the electrons."}, "notes": ["A Bader charge is not an oxidation state: in a salt it's usually smaller, and in an alloy it also counts how the atoms share the space.", "Our own script averages the atoms' charges, and gives any maximum of the density on a bond between two like atoms of a non-metal or metalloid to those atoms.", "Electrons between the atoms, as in an electride, count as an atom's unless the density has a maximum there.", "The remaining notes are on the crystal's structure and ground state.", "r²SCAN puts the magnetic metals Cr, Fe and Co too low in energy beside many of their compounds, so one that has been made can seem unstable, most of all where that element is among its competing phases.", "r²SCAN can give a metal moments that are too large, or that the real one lacks, and can choose the wrong order."], "structure": {"cell": {"a": 5.292, "c": 8.684}, "sites": [["Y", "4f", "1/3", "2/3", 0.0641], ["Fe", "6h", 0.8312, 0.6624, 0.25], ["Al", "2a", 0, 0, 0]], "relaxed_in": "r²SCAN", "starting_structure": "a guess, made by putting other elements into a known structure and scaling its cell"}, "values": {"mean_charges_e": {"Y": 1.4, "Fe": -0.88, "Al": -0.15}, "mean_basin_volumes_Å3": {"Y": 15.8, "Fe": 19.0, "Al": 16.9}}, "ground_state": {"method": "r²SCAN", "program": "our DFT code", "energy_above_hull_meV_per_atom": 53, "magnetic_order": "antiferromagnetic"}, "run_times": {"this_property": ["Our DFT code, r²SCAN single point with Bader charges (12 atoms, 600 k-points, spin-polarised): 55 s on 16 vCPUs (Intel Xeon)."]}}